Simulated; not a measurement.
{"material": "amorphous Ti₀.₇Mg₀.₃O₁.₀₃N₀.₄₄ on GaN", "family": "amorphous insulators on GaN and silicon carbide", "design": {"channel": "GaN", "host": "Ti", "guest": "Mg", "share": 0.3, "nitrogen": 0.3}, "what": "one cell of amorphous Ti₀.₇Mg₀.₃O₁.₀₃N₀.₄₄", "formula": "Mg14Ti32N20O48", "method": "Quenched from the melt with the learned potential PET-MAD, which also gave the vibrations, and relaxed with its cell in r²SCAN (our DFT code). The gap with vibrations is from one snapshot, so its difference from the gap at rest is noisy. A gap is at Γ. It passes over one filled level for every 20 anions, and up to as many empty ones that are spread over fewer than ten atoms. The optical permittivity is from r²SCAN in VASP.", "check_against_measurements": {"summary": "Barriers for holes were compared with 18 photoemission values from three groups, mostly of simple oxides on GaN. A change of insulator within one group's values was 0.63 eV off, against 1.03 eV for predicting no change, but among the metal oxides alone it was hardly better than predicting no change. Barriers for electrons failed the same check (1.6 eV off, no better than no change), and oxynitrides, the interface's own dipole and the other properties are unchecked.", "properties": {"barrier for holes": {"bar": "missed, with an error in a change of 0.63 eV, where 0.5 was allowed and predicting no change gives 1.03", "least_change_taken_as_resolved": "0.65 eV"}}, "failed": {"barrier for electrons": "an error in a change of 1.63 eV, against a bar of 0.50 and 1.60 for predicting no change"}}, "known_limit": "Against 12 measured cases on GaN and SiC, ten of this method's conduction edges were within about 0.8 eV, as often high as low. MgO's was about 3 eV too low, and that of an oxide of Al and Ti 1.5 eV too high. So a change in the barrier for electrons between insulators was no better than predicting none.", "caveats": ["By our own rule, a cell is partly crystallised if its cations' strongest Bragg peak is over half a perfect crystal's. Glassy ones have 0.15 to 0.4 of it, and some lie between.", "The hybrid's gaps of these glasses can miss those of real films by about 2 eV either way. Silica's is 9.9 eV against a measured 8.9 (Afanas'ev and Stesmans, 2000), and MgO's barriers on GaN are 2.3 eV for holes and 0.1 for electrons, against a measured 1.2 and 2.8 (Supardan and colleagues, 2019)."], "quench_ps": 14.4, "partly_crystallised": false, "gap_ev": {"r2scan": 2.358, "hse06": 3.292, "dielectric_dependent_pbe0": 3.487, "dielectric_dependent_pbe0_with_vibrations": 3.503}, "cations": {"Mg": {"anions_around": 4.714, "median_bond_angstrom": 2.047}, "Ti": {"anions_around": 5.438, "median_bond_angstrom": 1.971}}, "largest_force_left_ev_angstrom": 0.04, "structure_from_learned_potential": {"lattice_angstrom": [[11.04, 0.0, 0.0], [0.0, 11.04, 0.0], [0.0, 0.0, 11.04]], "sites_fractional": [["O", 0.2396, 0.0729, 0.2354], ["Mg", 0.666, 0.4984, 0.0098], ["N", 0.5041, 0.7789, 0.9383], ["O", 0.4691, 0.1288, 0.2401], ["Ti", 0.9642, 0.7558, 0.0163], ["O", 0.2255, 0.1674, 0.0083], ["Ti", 0.7426, 0.2338, 0.7199], ["Ti", 0.6916, 0.2198, 0.9802], ["Ti", 0.0823, 0.1588, 0.2777], ["O", 0.2335, 0.5341, 0.0454], ["O", 0.4044, 0.9808, 0.045], ["Ti", 0.3807, 0.5142, 0.4028], ["O", 0.4291, 0.5023, 0.7245], ["Ti", 0.351, 0.036, 0.3659], ["O", 0.6524, 0.0413, 0.993], ["Ti", 0.8587, 0.9914, 0.609], ["Mg", 0.7803, 0.2184, 0.4604], ["Ti", 0.3569, 0.1255, 0.0975], ["N", 0.5191, 0.6333, 0.3593], ["Ti", 0.2078, 0.6133, 0.1831], ["N", 0.9857, 0.1682, 0.1179], ["N", 0.6397, 0.8092, 0.5424], ["O", 0.0167, 0.4329, 0.4978], ["O", 0.7827, 0.6084, 0.3668], ["O", 0.0412, 0.6901, 0.8871], ["Ti", 0.7818, 0.9838, 0.8746], ["O", 0.1432, 0.2972, 0.2563], ["N", 0.8163, 0.3587, 0.0189], ["Ti", 0.4873, 0.7542, 0.2378], ["N", 0.2594, 0.9462, 0.4773], ["O", 0.1216, 0.3191, 0.6924], ["Ti", 0.18, 0.5678, 0.8915], ["O", 0.6623, 0.6121, 0.8607], ["N", 0.8952, 0.6015, 0.6531], ["O", 0.0335, 0.0172, 0.6045], ["O", 0.6823, 0.8532, 0.816], ["N", 0.5029, 0.3914, 0.3727], ["Mg", 0.7748, 0.6961, 0.2146], ["Ti", 0.0626, 0.1898, 0.6036], ["O", 0.0412, 0.9093, 0.0902], ["O", 0.4069, 0.2371, 0.7084], ["Ti", 0.3682, 0.8684, 0.9119], ["Ti", 0.6388, 0.4898, 0.3405], ["O", 0.1462, 0.8155, 0.6601], ["Mg", 0.8545, 0.9967, 0.3181], ["Mg", 0.1648, 0.3727, 0.4137], ["Ti", 0.556, 0.8803, 0.7018], ["N", 0.4635, 0.8956, 0.3471], ["O", 0.7618, 0.03, 0.4723], ["O", 0.4896, 0.5035, 0.9641], ["N", 0.3237, 0.7321, 0.206], ["Mg", 0.7424, 0.5235, 0.7222], ["O", 0.6811, 0.968, 0.2721], ["O", 0.2717, 0.395, 0.8562], ["Ti", 0.4679, 0.6241, 0.8567], ["Mg", 0.9823, 0.7495, 0.7153], ["O", 0.2402, 0.5098, 0.314], ["O", 0.6537, 0.2636, 0.5859], ["N", 0.3436, 0.644, 0.5217], ["Mg", 0.3016, 0.7778, 0.3952], ["Mg", 0.2004, 0.2335, 0.8403], ["N", 0.4611, 0.7451, 0.6941], ["Ti", 0.5279, 0.6696, 0.5462], ["Ti", 0.9304, 0.295, 0.8903], ["N", 0.2962, 0.6946, 0.8598], ["O", 0.4174, 0.9707, 0.7787], ["O", 0.7688, 0.3611, 0.3568], ["O", 0.0367, 0.9765, 0.3504], ["Ti", 0.1044, 0.8955, 0.4924], ["O", 0.6249, 0.748, 0.1317], ["Ti", 0.0801, 0.0724, 0.0232], ["N", 0.8132, 0.159, 0.8826], ["Ti", 0.6809, 0.751, 0.9623], ["Mg", 0.4817, 0.3002, 0.5337], ["N", 0.6934, 0.2013, 0.164], ["Ti", 0.3733, 0.0916, 0.6454], ["O", 0.1185, 0.198, 0.4579], ["O", 0.8805, 0.8261, 0.2642], ["O", 0.1182, 0.7607, 0.3855], ["Ti", 0.2834, 0.4317, 0.6874], ["O", 0.6413, 0.5569, 0.5756], ["Mg", 0.5315, 0.3074, 0.2044], ["Mg", 0.7962, 0.6972, 0.5223], ["O", 0.6333, 0.4667, 0.1805], ["Mg", 0.4507, 0.3491, 0.8804], ["N", 0.86, 0.3655, 0.7494], ["Ti", 0.6072, 0.0557, 0.1603], ["O", 0.3116, 0.3948, 0.5209], ["O", 0.9392, 0.4325, 0.2115], ["N", 0.8252, 0.6308, 0.0392], ["O", 0.7288, 0.0417, 0.7117], ["Ti", 0.998, 0.4748, 0.6579], ["O", 0.2113, 0.1011, 0.6988], ["O", 0.8198, 0.8612, 0.9921], ["Ti", 0.2762, 0.7017, 0.6728], ["O", 0.9028, 0.1751, 0.3275], ["O", 0.5209, 0.0045, 0.58], ["O", 0.8888, 0.1801, 0.6033], ["N", 0.0394, 0.1332, 0.8624], ["Ti", 0.0956, 0.9908, 0.78], ["O", 0.469, 0.2424, 0.0369], ["N", 0.1661, 0.5578, 0.7036], ["Mg", 0.901, 0.4805, 0.3782], ["O", 0.3858, 0.1532, 0.4827], ["O", 0.0294, 0.4376, 0.9328], ["Ti", 0.6051, 0.9395, 0.4468], ["O", 0.6257, 0.2988, 0.8428], ["O", 0.9279, 0.9214, 0.785], ["N", 0.0443, 0.6743, 0.1466], ["Ti", 0.0391, 0.8276, 0.2457], ["O", 0.9062, 0.8408, 0.5542], ["Ti", 0.9284, 0.495, 0.0591], ["Ti", 0.8481, 0.2789, 0.2011], ["O", 0.1883, 0.9361, 0.8991]]}, "structure_after_r2scan": {"lattice_angstrom": [[11.041, 0.222, 0.046], [0.222, 11.056, 0.073], [0.046, 0.073, 11.057]], "sites_fractional": [["O", 0.2413, 0.0707, 0.2367], ["Mg", 0.6637, 0.5021, 0.0115], ["N", 0.5082, 0.7889, 0.9161], ["O", 0.4705, 0.1235, 0.2409], ["Ti", 0.9652, 0.7551, 0.0195], ["O", 0.2233, 0.1605, 0.0072], ["Ti", 0.7379, 0.2362, 0.72], ["Ti", 0.696, 0.2222, 0.9801], ["Ti", 0.0827, 0.16, 0.2815], ["O", 0.2342, 0.5298, 0.0449], ["O", 0.404, 0.9794, 0.0462], ["Ti", 0.3812, 0.5167, 0.4012], ["O", 0.421, 0.5044, 0.7271], ["Ti", 0.3534, 0.0332, 0.3662], ["O", 0.6517, 0.0452, 0.991], ["Ti", 0.8596, 0.9977, 0.6133], ["Mg", 0.7758, 0.2186, 0.4614], ["Ti", 0.3538, 0.126, 0.1009], ["N", 0.521, 0.6304, 0.3553], ["Ti", 0.2131, 0.612, 0.1801], ["N", 0.9863, 0.1713, 0.1227], ["N", 0.6504, 0.8024, 0.5344], ["O", 0.0188, 0.4365, 0.4961], ["O", 0.7819, 0.6063, 0.362], ["O", 0.042, 0.691, 0.8884], ["Ti", 0.7788, 0.9881, 0.8756], ["O", 0.1489, 0.2943, 0.2589], ["N", 0.8119, 0.3615, 0.0145], ["Ti", 0.4885, 0.7549, 0.2384], ["N", 0.2588, 0.9502, 0.4791], ["O", 0.1174, 0.3198, 0.6955], ["Ti", 0.1819, 0.5701, 0.891], ["O", 0.6676, 0.6111, 0.8609], ["N", 0.8968, 0.6084, 0.6497], ["O", 0.0344, 0.0213, 0.6061], ["O", 0.6955, 0.85, 0.8077], ["N", 0.5036, 0.3907, 0.3733], ["Mg", 0.7738, 0.704, 0.2142], ["Ti", 0.0592, 0.1937, 0.6062], ["O", 0.0322, 0.9118, 0.0925], ["O", 0.3984, 0.234, 0.7004], ["Ti", 0.3615, 0.8748, 0.9189], ["Ti", 0.6387, 0.4864, 0.3365], ["O", 0.1491, 0.8138, 0.6597], ["Mg", 0.8531, 0.9981, 0.3232], ["Mg", 0.1702, 0.3715, 0.4139], ["Ti", 0.544, 0.8706, 0.7234], ["N", 0.4648, 0.8911, 0.3502], ["O", 0.7577, 0.0316, 0.4767], ["O", 0.4909, 0.5072, 0.9625], ["N", 0.3271, 0.73, 0.2039], ["Mg", 0.7438, 0.5309, 0.7161], ["O", 0.6826, 0.9639, 0.2752], ["O", 0.2717, 0.3875, 0.8578], ["Ti", 0.4668, 0.6262, 0.8518], ["Mg", 0.9848, 0.7527, 0.7153], ["O", 0.2412, 0.5077, 0.3125], ["O", 0.6496, 0.2643, 0.5866], ["N", 0.3454, 0.6463, 0.5179], ["Mg", 0.3015, 0.7809, 0.3932], ["Mg", 0.2029, 0.2288, 0.8393], ["N", 0.464, 0.7361, 0.6881], ["Ti", 0.5359, 0.671, 0.5365], ["Ti", 0.9303, 0.2982, 0.8819], ["N", 0.2971, 0.6913, 0.8616], ["O", 0.4029, 0.9678, 0.7826], ["O", 0.7694, 0.3612, 0.358], ["O", 0.0371, 0.9793, 0.3489], ["Ti", 0.1043, 0.9, 0.4932], ["O", 0.6206, 0.7486, 0.125], ["Ti", 0.0771, 0.072, 0.0235], ["N", 0.8173, 0.1595, 0.884], ["Ti", 0.6845, 0.7519, 0.9548], ["Mg", 0.4786, 0.2972, 0.5328], ["N", 0.6959, 0.1984, 0.1651], ["Ti", 0.3692, 0.0886, 0.6388], ["O", 0.1186, 0.2006, 0.4616], ["O", 0.8807, 0.8231, 0.2781], ["O", 0.1222, 0.7643, 0.3881], ["Ti", 0.2849, 0.4264, 0.6902], ["O", 0.6346, 0.5478, 0.5746], ["Mg", 0.5279, 0.3061, 0.2059], ["Mg", 0.8152, 0.7079, 0.5064], ["O", 0.6299, 0.4599, 0.1781], ["Mg", 0.4471, 0.3524, 0.8935], ["N", 0.8565, 0.3683, 0.7452], ["Ti", 0.6121, 0.0562, 0.1621], ["O", 0.3123, 0.3973, 0.5217], ["O", 0.9386, 0.4258, 0.2076], ["N", 0.8293, 0.6342, 0.0416], ["O", 0.7275, 0.0508, 0.7156], ["Ti", 0.0017, 0.4807, 0.6547], ["O", 0.208, 0.1003, 0.6984], ["O", 0.8175, 0.8609, 0.9923], ["Ti", 0.2794, 0.6967, 0.6693], ["O", 0.9033, 0.1753, 0.3318], ["O", 0.5178, 0.9926, 0.5942], ["O", 0.8847, 0.1807, 0.603], ["N", 0.0398, 0.1338, 0.8624], ["Ti", 0.0955, 0.9911, 0.7801], ["O", 0.4583, 0.2462, 0.0451], ["N", 0.1665, 0.5573, 0.7045], ["Mg", 0.9007, 0.4749, 0.373], ["O", 0.3934, 0.1495, 0.4782], ["O", 0.0257, 0.4345, 0.9284], ["Ti", 0.6061, 0.9376, 0.4549], ["O", 0.6193, 0.294, 0.8449], ["O", 0.9295, 0.9278, 0.7848], ["N", 0.0509, 0.68, 0.1515], ["Ti", 0.0382, 0.8279, 0.2497], ["O", 0.9152, 0.8477, 0.555], ["Ti", 0.9234, 0.4872, 0.0548], ["Ti", 0.8488, 0.2756, 0.2006], ["O", 0.1833, 0.9322, 0.9043]]}, "run_times": ["r²SCAN and HSE06 on the channel's crystal in our DFT code (4 atoms): 11 s on 16 vCPUs (Intel Xeon).", "melt, quench and vibrations of the glass with PET-MAD, 6 runs (114 atoms): 1,629 to 2,226 s each on 4 vCPUs (AMD EPYC).", "r²SCAN relaxation of the glass in our DFT code, 6 runs (114 atoms): 280 to 629 s each on 16 vCPUs (Intel Xeon).", "levels of the glass in our DFT code, once with HSE06 and twice with dielectric-dependent PBE0, 6 runs (114 atoms): 510 to 797 s each on 16 vCPUs (Intel Xeon).", "melt and quench of the insulator on the channel with PET-MAD, 10 runs (297 atoms): 1,094 to 1,986 s each on 16 vCPUs (AMD EPYC).", "r²SCAN relaxation of the stack in our DFT code, 10 runs (387 atoms): 477 to 1,007 s each on 16 vCPUs (Intel Xeon)."]}